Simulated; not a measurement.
{"formula": "HgCd4Se5", "space_group": "R3m", "property": "band gap", "method": {"name": "HSE06, without phonons or spin–orbit coupling, but for the values that name the coupling", "program": "dft"}, "notes": ["The change that spin–orbit coupling makes to the gap is from HSE06 made self-consistent with it.", "In our tests on 16 gaps under 4 eV, HSE06 with the coupling was 0.2 eV narrower than measured on average, and it can be 1 eV narrower in an ionic crystal.", "The remaining notes are on the crystal's structure and ground state.", "The ground state's two gaps alone don't show whether spin–orbit coupling has inverted the bands."], "structure": {"cell": {"a": 4.322, "c": 52.879}, "sites": [["Hg", "3a", 0, 0, 0], ["Cd", "3a", 0, 0, 0.1997], ["Cd", "3a", 0, 0, 0.4], ["Cd", "3a", 0, 0, 0.5995], ["Cd", "3a", 0, 0, 0.7999], ["Se", "3a", 0, 0, 0.0503], ["Se", "3a", 0, 0, 0.2497], ["Se", "3a", 0, 0, 0.45], ["Se", "3a", 0, 0, 0.6494], ["Se", "3a", 0, 0, 0.8499]], "relaxed_in": "r²SCAN+rVV10", "starting_structure": "a calculated one from the Alexandria database"}, "values": {"band_gap_eV": 0.97, "gap_type": "direct", "valence_top_at": "Γ", "conduction_bottom_at": "Γ", "least_direct_gap_eV": 0.97, "band_gap_with_spin_orbit_eV": 0.85, "least_direct_gap_with_spin_orbit_eV": 0.85}, "ground_state": {"method": "r²SCAN+rVV10", "program": "dft", "energy_above_hull_meV_per_atom": 7, "band_gap_eV": 0.48, "band_gap_with_spin_orbit_eV": 0.38, "magnetic_order": "none"}, "notes_on_the_results": {"on_the_method": {"known_error": "In our tests on 27 semiconductors to which it gave under 1 eV, HSE06 missed the measured gap by 0.2 eV on average."}}, "run_times": {"this_property": ["HSE06 single point, 2 runs (10 atoms): 17 s (49 k-points) and 31 s (64 k-points) on 16 vCPUs (AMD EPYC).", "HSE06+SOC single point (10 atoms, 49 k-points): 3.8 min on 16 vCPUs (AMD EPYC).", "Together these used 73 vCPU-minutes."]}}